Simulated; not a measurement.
{"formula": "Ge2ON2", "space_group": "Cmc2_1", "property": "spontaneous polarisation and its reversal", "method": {"name": "r²SCAN, by the Berry phase along a path from a relaxed non-polar structure, at 0 K", "program": "Our DFT code, with our own scripts for that structure, the path, the branch and the barrier", "known_error": "In our tests on 22 ferroelectric phases, the polarisation at 0 K was typically 28% from the one measured at finite temperature and usually too high, by half or more in all five with barriers under 5 meV per atom. At worst it was 6.6 times the measured one in SrBi₂Ta₂O₉ and 3.5 times in Sn₂P₂S₆, or 1.9 and 2.3 times other published values, which we took up only after seeing those misses. No measurement tests the barrier or the field."}, "notes": ["The polarisation by this route is the change from the reference, a non-polar structure halfway to the reversed crystal, on the one branch that the Berry phase follows over 7 points of a path from there to the crystal, which are interpolated and not relaxed. It is the charge that this route carries, and one that moves other atoms, or turns whole molecules, can give another size or the opposite sign.", "The reference was relaxed with its symmetry held, and is given with its own axes, origin and order of sites.", "The reference is the top of the path. Another route could be easier.", "The ideal field comes from the path's steepest slope of the energy against the polarisation, with the whole crystal turning over at once. Real crystals switch at far lower fields, by moving the walls between domains, if they don't break down first.", "The remaining notes are on the crystal's structure and ground state.", "The gap in r²SCAN is typically 20 to 30% too narrow, by our tests."], "caution": "Some of these results are doubtful; see the notes after them.", "values": {"spontaneous_polarisation_μC_per_cm2": null, "switching_barrier_upper_bound_meV_per_atom": 277, "polar_well_depth_upper_bound_meV_per_atom": 277, "ideal_switching_field_upper_bound_MV_per_cm": 219, "polarisation_by_this_route_μC_per_cm2": 53.2, "its_components_along_the_axes_μC_per_cm2": {"c": 53.2}, "quanta_between_branches_μC_per_cm2": {"c": 59.5}, "shifts_along_the_polarisation_Å": {"Ge": -0.42, "O": 0.0, "N": -0.93}, "reference_band_gap_eV": 2.25, "reference_energy_above_the_crystal_meV_per_atom": 277, "reference_structure": {"space_group": "Cmce", "cell": {"a": 9.783, "b": 5.277, "c": 5.152}, "sites": [["Ge", "8d", 0.1771, 0, 0], ["O", "4a", 0, 0, 0], ["N", "8e", 0.25, 0.2165, 0.25]]}}, "structure": {"cell": {"a": 9.33, "b": 5.775, "c": 5.124}, "sites": [["Ge", "8b", 0.1751, 0.1542, 0], ["O", "4a", 0, 0.2404, 0.0817], ["N", "8b", 0.2083, 0.1283, 0.6508]], "relaxed_in": "r²SCAN", "starting_structure": "a measured one from the Crystallography Open Database"}, "ground_state": {"method": "r²SCAN", "program": "our DFT code", "energy_above_hull_meV_per_atom": 4, "magnetic_order": "none"}, "notes_on_the_results": {"notes": ["The polarisation is given as this route's and not as the crystal's, since the route carries so little charge for its barrier that a field is unlikely to drive it.", "The shifts of the crystal's sites run from the reference to the crystal, and are measured from the mean of the O atoms. The largest shift in any direction is 1.14 Å, of N.", "The path has a gap at every point that was calculated.", "Another reference, in space group Cmcm, lies 304 meV per atom above the crystal. Its unrelaxed path's barrier is 304 meV per atom. By that route the polarisation would be 125 μC/cm² along −c, since other atoms end in other places, and so more or less charge is carried across the crystal.", "Of three possible references that were found, DFT was given only the two that a learned potential, PET-OMat, chose after relaxing each itself. No value here is the potential's.", "The remaining notes are on the crystal's structure and ground state.", "Only estimates put some other structures of this formula higher, so one may still be lower. They rest partly on a stored DFT result in VASP's r²SCAN, shifted by a fit to the scale of our DFT code's r²SCAN, and partly on structures that a learned potential relaxed, and DFT didn't."]}, "run_times": {"this_property": ["The learned potential PET-OMat, screening of polarisation-switching paths (10 atoms, 3 paths): 12 s on 4 vCPUs (Intel Xeon).", "Our DFT code, r²SCAN relaxation, 4 runs (10 atoms): from 7 s (72 k-points, 2 steps) to 91 s (72 k-points, 15 steps) on 4 vCPUs, summing to 2.9 min.", "Our DFT code, r²SCAN single point, 2 runs (10 atoms): 8 s (300 k-points) and 8 s (320 k-points) on 4 vCPUs (AMD EPYC).", "Our DFT code, r²SCAN single point with band energies, 4 runs (10 atoms): from 4 s (80 k-points, bands at 22 k-points) to 9 s (72 k-points, bands at 101 k-points) on 4 vCPUs (AMD EPYC), summing to 26 s.", "Our DFT code, r²SCAN single point with Berry-phase polarisation, 14 runs (10 atoms): from 12 s (150 k-points) to 33 s (7×7×7 k-mesh) on 4 vCPUs (AMD EPYC), summing to 5.2 min.", "Together these used 36 vCPU-minutes."]}}